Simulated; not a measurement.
{"formula": "Cu5SnO4(BO3)2", "space_group": "P2_1/c", "property": "pair of antisites", "of": {"defect": "Cu and Sn on each other's sites", "charge": 0}, "method": {"name": "r²SCAN supercell, relaxed in a fixed cell", "program": "dft", "known_error": "It wasn't checked against measurement; in our tests larger cells changed it by up to 0.52 eV, and may change it by more where the two atoms aren't neighbours or leave their sites."}, "notes": ["Two nearby atoms of unlike elements, from among B, Cu and Sn, were exchanged in a ferrimagnetic supercell of 144 atoms that repeats every 11.5 Å, and all atoms were relaxed in the fixed cell.", "Only the neutral defect was calculated, though in a crystal with a gap a charged one may cost less.", "An element's sites are numbered in the order in which the structure lists them.", "The values leave out spin–orbit coupling.", "The remaining notes are on the crystal's structure and ground state.", "r²SCAN can choose the wrong magnetic order, or give one to a crystal that really has none."], "caution": "The crystal's structure or ground state is in some doubt; see the notes after the results.", "values": {"energy_to_exchange_two_nearby_atoms_eV": 0.89}, "structure": {"cell": {"a": 6.397, "b": 9.599, "c": 12.184, "beta": 94.2}, "sites": [["Cu", "2a", 0, 0, 0], ["Cu", "2b", 0.5, 0, 0], ["Cu", "4e", 0.0243, 0.0001, 0.2792], ["Cu", "4e", 0.2028, 0.7339, 0.6233], ["Cu", "4e", 0.2596, 0.5188, 0.9994], ["Cu", "4e", 0.4644, 0.5236, 0.225], ["Sn", "4e", 0.2906, 0.2352, 0.8762], ["B", "4e", 0.1804, 0.7247, 0.3675], ["B", "4e", 0.3188, 0.2477, 0.1287], ["O", "4e", 0.0255, 0.105, 0.8552], ["O", "4e", 0.0948, 0.1092, 0.4111], ["O", "4e", 0.1607, 0.6581, 0.2668], ["O", "4e", 0.1757, 0.6535, 0.4656], ["O", "4e", 0.2124, 0.6336, 0.8673], ["O", "4e", 0.2946, 0.1111, 0.628], ["O", "4e", 0.3268, 0.1745, 0.2259], ["O", "4e", 0.3287, 0.1674, 0.036], ["O", "4e", 0.4311, 0.6396, 0.0955], ["O", "4e", 0.5047, 0.5792, 0.6442]], "relaxed_in": "r²SCAN", "starting_structure": "a calculated one from the Open Quantum Materials Database"}, "ground_state": {"method": "r²SCAN", "program": "dft", "energy_above_hull_meV_per_atom": 43, "magnetic_order": "ferrimagnetic"}, "notes_on_the_results": {"notes": ["The cheapest pair is Cu4–Sn (3.16 Å), whose exchange takes 0.89 eV.", "The mean distance to the atoms that were nearest to each site goes from 2.01 to 2.05 Å with Sn on Cu4's site (4 O) and from 2.07 to 2.11 Å with Cu on Sn's site (6 O, which end at 1.95 to 2.50 Å). Those atoms are each site's nearest before the swap, and needn't be so afterwards.", "The exchanged atoms' moments: Cu +0.7 μB, against +0.7 on its own site. Each is counted in a sphere whose size follows the atom's shortest bond, so part of a change can come from that. The crystal's gap in r²SCAN is 0.96 eV, and the swap leaves 3.0 electrons in it, about 0.3 eV above the valence band.", "A learned potential (PET-OMat) gave DFT its first guesses, and found no other low minimum by pushing the atoms around this pair, leaving aside any in which it goes back. Also relaxed: Cu4–Sn (3.24 Å), 0.08 eV higher; Cu2–Sn (2.98 Å), 0.65 eV higher; Cu5–Sn (3.12 Å), 0.81 eV higher; Cu1–Sn (3.35 Å), 0.82 eV higher; Cu3–Sn (3.23 Å), 0.85 eV higher; Cu6–Sn (3.10 Å), 0.87 eV higher; Cu3–Sn (3.49 Å), 0.88 eV higher; Cu6–Sn (3.33 Å), 1.08 eV higher. Further pairs were relaxed only with that potential, which puts B1–Cu1 (2.98 Å), B1–Cu2 (3.31 Å), B1–Cu6 (3.24 Å) and 24 more higher, though it can misrank them.", "The remaining notes are on the crystal's structure and ground state.", "Without a U, the gap in r²SCAN of a compound with moments on an open d shell can be several times too narrow."]}, "run_times": {"this_property": ["Choice of a supercell: 1 s on 16 vCPUs (AMD EPYC).", "The learned potential PET-OMat, relaxations of a supercell with an antisite pair (144 atoms, 36 defect positions): 4.2 min on 16 vCPUs (AMD EPYC).", "r²SCAN relaxation in a fixed cell, 15 runs (144 atoms, 8 k-points, spin-polarised): from 3.9 min (5 steps) to 20 min (9 steps) on 16 vCPUs (Intel Xeon), summing to 2.0 h.", "r²SCAN single point, 15 runs (spin-polarised): from 32 s (72 atoms, 16 k-points) to 13 min (144 atoms, 30 k-points) on 16 vCPUs (Intel Xeon), summing to 69 min.", "Together these used 51 vCPU-hours.", "Its runs, timed or not, include those on the perfect crystal."]}}